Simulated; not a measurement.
{"formula": "Y2PtN2", "space_group": "I4/mmm", "property": "band gap", "method": {"name": "HSE06, without phonons or spin–orbit coupling, but for the values that name the coupling", "program": "our DFT code", "known_error": "In our tests HSE06 closed several narrow gaps, of up to 0.3 eV, and an optical one of 0.75 eV. A zero can also be false where the real crystal has a lower symmetry."}, "notes": ["The calculation keeps the crystal's symmetry, so it could miss a gap that needs orbitals or charges to order, or atoms to pair."], "caution": "The crystal's structure or ground state is in some doubt; see the notes after the results.", "structure": {"cell": {"a": 3.44, "c": 12.69}, "sites": [["Y", "4e", 0, 0, 0.3458], ["Pt", "2a", 0, 0, 0], ["N", "4e", 0, 0, 0.1651]], "relaxed_in": "r²SCAN", "starting_structure": "a calculated one from the Alexandria database"}, "values": {"band_gap_eV": 0.0, "band_gap_with_spin_orbit_eV": 0.0}, "ground_state": {"method": "r²SCAN", "program": "our DFT code", "energy_above_hull_meV_per_atom": 0, "band_gap_eV": 0.0, "band_gap_with_spin_orbit_eV": 0.0, "magnetic_order": "none"}, "repeats": [{"of": "relaxation and ground state", "report": ["VASP relaxed Y₂PtN₂ again in r²SCAN, from our DFT code's structure but with its own starting spins, with VASP's own PAW files and energies of the elements. Our DFT code's values are in brackets.", "It has space group I4/mmm, with a = 3.442 Å (3.440 Å), c = 12.690 Å (12.690 Å), and no atom shifted by more than 0.001 Å within the cell.", "Formation energy: −1.625 eV per atom (−1.624).", "Volume: 15.04 Å³ per atom (15.02).", "Gap in HSE06: 0.00 eV (0.00).", "Gap in r²SCAN: 0.00 eV (0.00)."], "run_times": {"this_calculation": ["The learned potential PET-OMat, finite-difference Hessian to precondition DFT's relaxation, 2 runs (5 atoms): 8 s each on 4 vCPUs (AMD EPYC).", "Our DFT code, HSE06 single point with band energies (5 atoms, 75 k-points, bands at 2 k-points): 8 s on 16 vCPUs (AMD EPYC)."]}}], "notes_on_the_results": {"notes": ["The valence and conduction bands overlap, by at least 0.17 eV.", "When HSE06 is made self-consistent with spin–orbit coupling, any gap is still under 0.05 eV.", "The remaining notes are on the crystal's structure and ground state.", "The ground state's bands, in r²SCAN, touch or overlap only slightly, and that functional can close a real gap.", "Spin–orbit coupling takes the ground state's density of states at the Fermi level from 0.05 to 0.07 per eV per atom."]}, "run_times": {"this_property": ["Our DFT code, HSE06 single point with band energies (5 atoms, 243 k-points, bands at 7 k-points): 15 s on 16 vCPUs (AMD EPYC).", "Our DFT code, HSE06 single point (5 atoms, 243 k-points): 11 s on 16 vCPUs (AMD EPYC).", "Our DFT code, HSE06+SOC single point with band energies (5 atoms, 243 k-points, bands at 3 k-points): 51 s on 16 vCPUs (AMD EPYC).", "Together these used 21 vCPU-minutes."]}}